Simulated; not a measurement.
{"formula": "DyMnB4", "space_group": "Pbam", "property": "electric field gradients and quadrupole couplings", "method": {"name": "r²SCAN", "program": "our DFT code", "known_error": "In our tests on 74 crystals, none a known magnet or with a U, 83 quadrupole couplings lay typically 10% from the measured ones, but small ones can be far off, and in four salts with nearly degenerate d orbitals Fe's Mössbauer splittings were mostly 1.6 to 3 times too large."}, "notes": ["The gradients are for atoms at rest. Vzz is the tensor's principal value of largest size. A coupling is the size of eQVzz/h, for the isotope's tabulated quadrupole moment Q (Stone, IAEA, INDC(NDS)-0833, 2021). A site's number counts its element's sites in the structure's order.", "In our tests on five metals of lanthanides with 4f in the core, each relaxed in both codes, our DFT code's and VASP's gradients at atoms other than the lanthanide and Pt differed by up to a quarter, and small ones and their asymmetries by more.", "Any hyperfine field from the 4f moments of Dy is left out.", "The remaining notes are on the crystal's structure and ground state.", "Dy is calculated as trivalent, with its 4f electrons held in the core, so their moment and levels are left out. Its PAW file is pslibrary's, regenerated with an added f projector that was set by agreement with VASP.", "r²SCAN can give a metal moments that are too large, or that the real one lacks, and can choose the wrong order."], "caution": "Some of these results are doubtful; see the notes after them.", "structure": {"cell": {"a": 5.936, "b": 11.504, "c": 3.4}, "sites": [["Dy", "4g", 0.127, 0.1507, 0], ["Mn", "4g", 0.1328, 0.4138, 0], ["B", "4h", 0.0236, 0.691, 0.5], ["B", "4h", 0.1123, 0.5466, 0.5], ["B", "4h", 0.1373, 0.9677, 0.5], ["B", "4h", 0.2157, 0.8149, 0.5]], "relaxed_in": "r²SCAN", "starting_structure": "a calculated one from the Materials Project"}, "values": {"sites": {"Dy": {"Vzz_1e21_V_per_m2": null}, "Mn": {"Vzz_1e21_V_per_m2": 5.19, "asymmetry": 0.56, "isotope": "55Mn", "quadrupole_coupling_size_MHz": 41.4, "highest_NQR_line_MHz": 11.8}, "B1": {"Vzz_1e21_V_per_m2": 0.58, "asymmetry": 0.72, "Vzz_axis": "along c", "isotope": "11B", "quadrupole_coupling_size_MHz": 0.573, "highest_NQR_line_MHz": 0.31}, "B2": {"Vzz_1e21_V_per_m2": 0.77, "asymmetry": 0.06, "Vzz_axis": "along c", "isotope": "11B", "quadrupole_coupling_size_MHz": 0.759, "highest_NQR_line_MHz": 0.379}, "B3": {"Vzz_1e21_V_per_m2": 0.61, "asymmetry": 0.67, "Vzz_axis": "along c", "isotope": "11B", "quadrupole_coupling_size_MHz": 0.603, "highest_NQR_line_MHz": 0.323}, "B4": {"Vzz_1e21_V_per_m2": -0.38, "asymmetry": 0.63, "Vzz_axis": "towards a neighbouring B", "isotope": "11B", "quadrupole_coupling_size_MHz": 0.369, "highest_NQR_line_MHz": 0.197}}}, "ground_state": {"method": "r²SCAN", "program": "our DFT code", "energy_above_hull_meV_per_atom": 0, "magnetic_order_without_4f_moments": "antiferromagnetic"}, "notes_on_the_results": {"notes": ["In 10²¹ V/m², Vzz comes out as −4.57 (asymmetry 0.48) at Dy. That isn't given as a value, since the 4f electrons are frozen as a round shell, which leaves out their own gradient.", "By Löwdin's projections, B1's p orbital along the axis of Vzz holds 0.88 electrons, and the two across it 0.87 each on average; B2's p orbital along the axis of Vzz holds 0.90 electrons, and the two across it 0.88 each on average; B3's p orbital along the axis of Vzz holds 0.88 electrons, and the two across it 0.87 each on average. These counts move charge from anions to cations, so they compare only between sites with like neighbours, and to about 0.03 electron. In our tests an imbalance of under 0.2 electron followed the gradient poorly.", "At Mn, a coarser mesh of k-points may change the gradient by up to a quarter, or by 0.04 × 10²¹ V/m² where it is small.", "The gradients are those of the magnetic state, whose order, uneven filling of the orbitals or slight distortion can give a site a gradient or an asymmetry that the structure's symmetry forbids. Where it makes a site's atoms differ, the largest is given. Vzz runs from +0.55 to +0.58 at B1, from +0.57 to +0.61 at B3, from −0.38 to −0.35 at B4, from −4.57 to −4.12 at Dy and from +5.02 to +5.19 at Mn. An NQR line leaves out the hyperfine field of that order, which would split it."]}, "run_times": {"this_property": ["Our DFT code, r²SCAN single point with electric field gradients, 2 runs (48 atoms, spin-polarised): 52 s (120 k-points) and 89 s (240 k-points) on 16 vCPUs (AMD EPYC).", "Our DFT code, r²SCAN single point (48 atoms, 240 k-points, spin-polarised): 2.1 min on 16 vCPUs (AMD EPYC).", "Together these used 71 vCPU-minutes."]}}